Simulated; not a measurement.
{"formula": "ScCu9Ga2", "space_group": "R-3m", "property": "Bader charges", "method": {"name": "r²SCAN, with Bader's analysis of the density", "program": "our DFT code", "known_error": "In our tests on over 100 crystals, our DFT code's and VASP's mean charges of an element differed by 0.01 e in the median, and by about 0.3 e at most, in perchlorates, where our DFT code's match a calculation with all the electrons."}, "notes": ["Sites are numbered by element in the order of the structure's list, and are given only where an element's atoms differ by 0.05 e or more.", "A Bader charge is not an oxidation state: in a salt it's usually smaller, and in an alloy it also counts how the atoms share the space.", "Our own script averages the atoms' charges, and gives any maximum of the density on a bond between two like atoms of a non-metal or metalloid to those atoms.", "Electrons between the atoms, as in an electride, count as an atom's unless the density has a maximum there."], "values": {"mean_charges_e": {"Sc": 1.65, "Cu": -0.23, "Ga": 0.21}, "charges_of_unlike_sites_e": {"Cu1": -0.14, "Cu2": -0.36, "Cu3": -0.2}, "mean_basin_volumes_Å3": {"Sc": 11.4, "Cu": 13.0, "Ga": 15.7}}, "structure": {"cell": {"a": 4.859, "c": 23.4}, "sites": [["Sc", "3a", 0, 0, 0], ["Cu", "3b", 0, 0, 0.5], ["Cu", "6c", 0, 0, 0.334], ["Cu", "18h", 0.1641, 0.8359, 0.2475], ["Ga", "6c", 0, 0, 0.1409]], "relaxed_in": "r²SCAN", "starting_structure": "a calculated one from the Alexandria database"}, "ground_state": {"method": "r²SCAN", "program": "our DFT code", "energy_above_hull_meV_per_atom": 108, "magnetic_order": "none"}, "run_times": {"this_property": ["Our DFT code, r²SCAN single point with Bader charges (12 atoms, 500 k-points): 54 s on 4 vCPUs (Intel Xeon)."]}}